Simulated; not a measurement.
{"formula": "RbOsBr6", "space_group": "R-3m", "property": "magnetic ordering temperature, exchange couplings and magnons", "method": {"name": "r²SCAN+rVV10 fit to collinear orders' energies, with a classical Monte Carlo", "program": "The DFT code and UppASD 6.0.2", "known_error": "On insulators in our tests, it came within a quarter of the measured ordering temperature for 8 of 17, and was mostly too high."}, "notes": ["The couplings are from the energies of collinear orders, with the relaxed crystal held. 12 runs were made, in cells of up to 32 atoms. The k-meshes have 24 to 50 points.", "The magnons are from linear spin-wave theory without anisotropy.", "The Curie–Weiss temperature is much rougher than an ordering temperature, and can have the wrong sign where couplings compete.", "A coupling's neighbours are the number of such pairs that an atom of its first site has, on average.", "With the same couplings, quantum spins S would have mean-field and Curie–Weiss temperatures (S + 1)/S times as large as these classical ones.", "The values leave out spin–orbit coupling.", "The remaining notes are on the crystal's structure and ground state.", "Without a U, the gap in r²SCAN+rVV10 of a compound with moments on an open d shell can be several times too narrow.", "The magnetic orders were compared without spin–orbit coupling, which is strong on Os, and can change which is lowest.", "r²SCAN+rVV10 can choose the wrong magnetic order, or give one to a crystal that really has none."], "caution": "Some of these results are doubtful; see the notes after them.", "values": {"neel_temperature_K": 113, "mean_field_temperature_K": 156, "curie_weiss_temperature_K": -156, "model_keeps_the_order": true, "magnon_bandwidth_meV": 27, "fastest_magnon_speed_km_per_s": 17, "slowest_magnon_speed_km_per_s": 12, "mean_spins_with_what_they_induce_μB": {"Os": 3.0}, "chief_couplings": [{"pair": "Os–Os", "distance_Å": 6.46, "neighbours": 6, "spins": "opposed", "J_meV": -6.72}]}, "structure": {"cell": {"a": 9.986, "c": 8.742}, "sites": [["Rb", "3a", 0, 0, 0], ["Os", "3b", 0, 0, 0.5], ["Br", "18h", 0.1162, 0.8838, 0.6632]], "relaxed_in": "r²SCAN+rVV10", "starting_structure": "a calculated one, made by putting other elements into a structure from the Materials Project or the Crystallography Open Database and relaxing it with the learned potential PET-OMat"}, "ground_state": {"method": "r²SCAN+rVV10", "program": "dft", "energy_above_hull_meV_per_atom": 10, "magnetic_order": "antiferromagnetic"}, "notes_on_the_results": {"notes": ["They are fitted to E = −Σ J e·e over pairs of unit vectors, so a positive J favours parallel spins. There are 3 couplings, out to 8.7 Å, which take in those of longer bonds. Of the couplings, 2 are too small to tell from none, and taken as none. The fit misses the energies by 0.73 meV per spin, where those energies span 41 meV per spin. So large a misfit could hide weak couplings that matter, so the results are rough.", "All of one atom's couplings add up to: Os +40.3 meV. In such a sum each counts as positive where it favours this order. In the model, parallel spins lie 40 meV per spin above this order, with the structure held.", "In the model this order is stable against every small turn, so no spiral, canting or other order lies lower."]}, "run_times": {"this_property": ["r²SCAN+rVV10 single point, 12 runs (spin-polarised): from 5 s (16 atoms, 50 k-points) to 27 s (32 atoms, 24 k-points) on 16 vCPUs (Intel Xeon), summing to 2.7 min.", "UppASD, classical Heisenberg Monte Carlo temperature scan with the model's ground state and spin waves (2 spins and 6 couplings per cell, supercells of some thousands of spins): 16 s on 16 vCPUs (AMD EPYC).", "Together these used 48 vCPU-minutes."]}}